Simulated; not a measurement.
{"formula": "CaCdMnF6", "space_group": "P4_2nm", "property": "electric field gradients and quadrupole couplings", "method": {"name": "r²SCAN+U (U = 1.7 eV on Mn)", "program": "dft", "known_error": "In our tests on 74 crystals, none a known magnet or with a U, 83 quadrupole couplings lay typically 10% from the measured ones, but small ones can be far off, and in four salts with nearly degenerate d orbitals Fe's Mössbauer splittings were mostly 1.6 to 3 times too large."}, "notes": ["The gradients are for atoms at rest. Vzz is the tensor's principal value of largest size. A coupling is the size of eQVzz/h, for the isotope's tabulated quadrupole moment Q (Stone, IAEA, INDC(NDS)-0833, 2021). A site's number counts its element's sites in the structure's order.", "The gradients are those of the magnetic state, whose order, uneven filling of the orbitals or slight distortion can give a site a gradient or an asymmetry that the structure's symmetry forbids. Where it makes a site's atoms differ, the largest is given. An NQR line leaves out the hyperfine field of that order, which would split it.", "The remaining notes are on the crystal's structure and ground state.", "In our tests on five chlorides and bromides, the gap in r²SCAN with a U was up to 1.5 eV too narrow. We have tested no fluoride, whose gap may be several eV too narrow.", "r²SCAN+U can choose the wrong magnetic order, or give one to a crystal that really has none."], "caution": "Some of these results are doubtful; see the notes after them.", "structure": {"cell": {"a": 5.056, "c": 10.37}, "sites": [["Ca", "2a", 0, 0, 0], ["Cd", "2a", 0, 0, 0.3321], ["Mn", "2a", 0, 0, 0.6662], ["F", "4c", 0.188, 0.188, 0.506], ["F", "4c", 0.1906, 0.1906, 0.8254], ["F", "4c", 0.204, 0.204, 0.167]], "relaxed_in": "r²SCAN+U (U = 1.7 eV on Mn)", "starting_structure": "a calculated one from the Alexandria database"}, "values": {"sites": {"Ca": {"Vzz_1e21_V_per_m2": 2.5, "asymmetry": 0.22, "isotope": "43Ca", "quadrupole_coupling_size_MHz": 2.46, "highest_NQR_line_MHz": 0.525}, "Cd": {"Vzz_1e21_V_per_m2": 5.51, "asymmetry": 0.13}, "Mn": {"Vzz_1e21_V_per_m2": 2.57, "asymmetry": 0.24, "Vzz_axis": "at right angles to c", "isotope": "55Mn", "quadrupole_coupling_size_MHz": 20.5, "highest_NQR_line_MHz": 6.07}, "F1": {"Vzz_1e21_V_per_m2": -4.4, "asymmetry": 0.76}, "F2": {"Vzz_1e21_V_per_m2": 5.31, "asymmetry": 0.8}, "F3": {"Vzz_1e21_V_per_m2": 5.41, "asymmetry": 0.86}}}, "ground_state": {"method": "r²SCAN+U", "program": "dft", "energy_above_hull_meV_per_atom": 47, "magnetic_order": "ferromagnetic", "kind_of_order_is_decided_in_this_method": false}, "notes_on_the_results": {"notes": ["By Löwdin's projections, Mn's d orbitals hold 5.18 electrons, and dxy + dx²−y² − (dxz + dyz)/2 − dz² is +0.01, with z along the axis of Vzz. These counts move charge from anions to cations, so they compare only between sites with like neighbours, and to about 0.03 electron. A positive imbalance makes Vzz more positive, but uneven p orbitals, which aren't counted, often outweigh it.", "Where the asymmetry is near 1, Vzz's sign and axis say little.", "The remaining notes are on the crystal's structure and ground state.", "The magnetic order is undecided, since the lowest states are too close to rank with confidence.", "The gap depends on the order: in r²SCAN+U and on the same k-points, another state, with opposed spins and no net moment, has a gap that is 0.20 eV wider."]}, "run_times": {"this_property": ["r²SCAN+U single point with electric field gradients (18 atoms, 144 k-points, spin-polarised): 2.5 min on 4 vCPUs (Intel Xeon).", "r²SCAN+U single point (18 atoms, 144 k-points, spin-polarised): 2.5 min on 4 vCPUs (Intel Xeon).", "Together these used 20 vCPU-minutes."]}}